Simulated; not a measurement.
{"material": "amorphous Zn₇₅Al₁₁Hf₉In₅ oxide", "family": "amorphous oxide semiconductors", "design": {"base": "Zn", "second": "In", "second_percent": 5, "third": "Al", "third_percent": 11, "fourth": "Hf", "fourth_percent": 9}, "nominal_atomic_percent": {"Al": 5.07, "Hf": 4.15, "In": 2.3, "O": 53.92, "Zn": 34.56}, "method": "One cell of this glass, which learned potentials quenched from the melt and DFT then relaxed. One cell's values scatter about the glass's. Springs kept the hot anions from pairing. So fast a quench leaves more disorder than a real glass has, and the composition may really crystallise or unmix. VASP then calculated the cells in r²SCAN+rVV10 at one k-point, without spin. A cell counts as relaxed if no force is over 0.15 eV/Å. A learned potential proposes how the ions follow a strain or a field, and directions in which it slides are pinned. That can leave one cell's modulus a fifth too high. The moduli are Voigt's averages, an upper bound. Neighbours are counted within 1.32 times the cation's usual distance to its three nearest anions, and their means are over the cations. The mean bond length averages each kind of bond's median. The formation energy is from the elements' crystals and molecules, whose runs had their own cutoff and k-meshes, with no correction. The electrons' responses are plain r²SCAN's. ε∞ is from our DFT code, by perturbation theory on a 3×3×3 mesh, with the cells as VASP had relaxed them. The ions' part of κ is VASP's, with Born charges from a finite field at one k-point. The spectrum is VASP's, of independent electrons on a 3×3×3 mesh, with the empty bands raised by HSE06's shift. Tauc's line is fitted where α is 30,000 to 200,000 per cm, and no gap is given where it ends well below the cells' lowest transitions. The index is at 633 nm, from our DFT code's ε∞, with that spectrum's dispersion.", "check_against_measurements": {"summary": "Against measurements on dense films and bulk glasses of oxides and oxynitrides, this method's mean error, and its root-mean-square error in a change, were: density 1% low and 5% (45 cases); Young's modulus 18% low and 21% (29 cases); index 1% high and 3% (34 cases); dielectric constant κ 3% low and 37% (76 cases); Tauc gap 13% low and 23% (31 cases, and 1 with no value). Over amorphous materials of all sorts, they were 1% high and 2% for 50 bond lengths, and 1% high and 13% for 53 coordination numbers. No formation energy or thermal conductivity was compared. Those cases had ε∞ from VASP's finite field at one k-point, so the index and κ with our DFT code's ε∞ haven't been compared with measurements.", "properties": {"density": {"bar": "met", "least_change_taken_as_resolved": "12%"}, "Young's modulus": {"bar": "missed, with an error in a change of 21% (23% among films), against a bar of 11% and 64% for predicting no change", "least_change_taken_as_resolved": "26%"}, "refractive index": {"bar": "missed, with an error in a change of 4.1% among films, against a bar of 3.5% and 19% for predicting no change", "least_change_taken_as_resolved": "7%"}, "dielectric constant κ": {"bar": "missed, with an error in a change of 37% (45% among films), against a bar of 15% and 90% for predicting no change", "least_change_taken_as_resolved": "57%"}, "mean bond length": {"bar": "missed, with an error in a change of 2.7% among films, against a bar of 2% and 22% for predicting no change", "least_change_taken_as_resolved": "4%"}, "mean coordination number": {"bar": "missed, with an error in a change of 13% (15% among films), against a bar of 10% and 69% for predicting no change", "least_change_taken_as_resolved": "17%"}}}, "atoms_in_the_cell": {"Al": 6, "Hf": 4, "In": 2, "O": 55, "Zn": 35}, "density_g_per_cm3": 5.698, "youngs_modulus_gpa": 99.031, "mean_coordination": 4.362, "mean_bond_length_angstrom": 1.972, "formation_energy_ev_per_atom": -2.047, "static_dielectric_constant": 13.497, "refractive_index": 2.004, "bulk_modulus_gpa": 104.15, "shear_modulus_gpa": 36.91, "electronic_dielectric_constant": 3.866, "hse06_gap_between_levels_at_gamma_ev": 2.968, "failures": [], "structure_from_the_learned_potential": {"cubic_cell_side_angstrom": 10.773, "positions_angstrom": {"Al": [[5.014, 0.975, 9.898], [1.186, 10.526, 7.447], [10.7, 3.355, 0.424], [2.028, 0.253, 10.221], [4.364, 8.642, 9.379], [1.106, 9.383, 1.912]], "Hf": [[2.993, 4.945, 5.904], [6.935, 9.816, 4.271], [7.598, 6.94, 8.438], [5.454, 4.492, 2.879]], "In": [[3.903, 2.059, 7.336], [8.954, 8.36, 0.759]], "O": [[0.294, 8.444, 0.64], [5.917, 7.572, 9.36], [9.423, 5.362, 4.896], [2.778, 9.561, 9.687], [9.74, 2.97, 3.619], [1.595, 6.38, 10.388], [1.528, 1.222, 3.928], [4.188, 4.18, 7.347], [4.554, 4.163, 4.724], [5.466, 2.213, 8.706], [3.793, 5.517, 2.286], [8.387, 10.059, 10.517], [1.553, 0.111, 1.117], [6.413, 6.378, 6.787], [9.236, 6.646, 7.218], [7.107, 4.625, 9.138], [3.313, 1.459, 10.115], [3.251, 6.805, 5.357], [3.693, 7.786, 7.942], [5.02, 10.377, 3.179], [0.557, 7.583, 5.305], [1.405, 3.221, 1.418], [9.303, 7.014, 2.361], [9.736, 4.697, 0.997], [9.844, 1.853, 0.883], [6.87, 8.419, 1.723], [1.459, 5.119, 7.215], [0.798, 8.765, 7.981], [7.79, 0.141, 2.77], [0.609, 0.495, 9.14], [8.131, 8.263, 4.571], [7.455, 0.459, 5.528], [5.426, 9.037, 5.38], [5.33, 10.195, 9.146], [6.646, 2.728, 3.201], [4.463, 1.417, 5.415], [0.935, 5.92, 2.807], [7.166, 3.272, 6.308], [2.324, 9.904, 6.038], [0.461, 3.547, 9.557], [10.705, 9.681, 3.172], [10.089, 2.561, 6.482], [8.012, 8.813, 7.83], [8.566, 6.821, 10.205], [6.625, 5.663, 4.066], [6.508, 5.414, 1.3], [2.476, 8.661, 2.734], [1.934, 3.813, 4.626], [5.908, 1.039, 0.585], [10.47, 10.464, 6.383], [3.587, 4.54, 10.172], [4.046, 2.805, 2.343], [4.215, 7.987, 0.42], [1.961, 1.481, 7.22], [8.327, 1.197, 8.517]], "Zn": [[7.43, 6.862, 2.849], [3.317, 6.212, 0.558], [8.034, 5.04, 0.109], [4.946, 7.633, 6.52], [6.346, 1.996, 5.052], [1.972, 7.209, 3.878], [8.516, 1.883, 2.622], [0.685, 1.484, 2.2], [0.859, 10.289, 4.735], [5.947, 4.73, 5.959], [1.364, 8.175, 9.7], [9.821, 8.608, 7.112], [7.973, 6.56, 5.527], [9.99, 8.026, 3.934], [7.022, 10.36, 1.098], [3.226, 2.247, 4.089], [0.462, 2.506, 4.934], [5.173, 4.373, 9.137], [2.159, 8.008, 6.706], [0.474, 2.485, 8.027], [4.221, 9.04, 2.042], [10.738, 5.91, 6.268], [6.007, 7.121, 0.459], [3.976, 10.247, 5.096], [9.6, 0.736, 10.032], [8.811, 3.608, 5.356], [8.971, 0.875, 6.658], [5.385, 1.367, 2.39], [7.376, 2.858, 8.26], [3.187, 3.006, 0.554], [9.945, 4.962, 3.059], [1.817, 4.932, 9.127], [7.262, 10.238, 8.792], [0.235, 6.374, 1.032], [2.194, 4.477, 2.738]]}}, "structure_relaxed_by_dft": {"cubic_cell_side_angstrom": 10.759, "positions_angstrom": {"Al": [[5.006, 0.985, 9.874], [1.181, 10.514, 7.436], [10.692, 3.34, 0.427], [2.023, 0.259, 10.2], [4.361, 8.634, 9.365], [1.104, 9.38, 1.902]], "Hf": [[2.989, 4.934, 5.893], [6.915, 9.796, 4.261], [7.603, 6.908, 8.443], [5.449, 4.496, 2.879]], "In": [[3.899, 2.06, 7.332], [8.94, 8.367, 0.762]], "O": [[0.29, 8.444, 0.634], [5.931, 7.585, 9.355], [9.413, 5.351, 4.878], [2.779, 9.559, 9.662], [9.745, 2.939, 3.619], [1.583, 6.369, 10.373], [1.534, 1.197, 3.929], [4.181, 4.177, 7.344], [4.546, 4.162, 4.722], [5.472, 2.216, 8.687], [3.792, 5.538, 2.3], [8.368, 10.051, 10.507], [1.563, 0.119, 1.115], [6.406, 6.36, 6.802], [9.222, 6.621, 7.207], [7.114, 4.633, 9.129], [3.306, 1.47, 10.081], [3.248, 6.801, 5.358], [3.686, 7.746, 7.955], [5.004, 10.371, 3.176], [0.555, 7.581, 5.3], [1.406, 3.208, 1.417], [9.288, 7.007, 2.344], [9.731, 4.676, 1.015], [9.823, 1.847, 0.884], [6.858, 8.419, 1.721], [1.451, 5.082, 7.204], [0.794, 8.752, 7.965], [7.761, 0.15, 2.765], [0.605, 0.487, 9.123], [8.119, 8.244, 4.551], [7.437, 0.45, 5.524], [5.411, 9.018, 5.365], [5.318, 10.191, 9.127], [6.648, 2.746, 3.191], [4.457, 1.417, 5.412], [0.934, 5.918, 2.792], [7.157, 3.266, 6.297], [2.324, 9.885, 6.039], [0.465, 3.542, 9.55], [10.673, 9.676, 3.15], [10.07, 2.563, 6.476], [8.004, 8.794, 7.813], [8.596, 6.81, 10.202], [6.613, 5.663, 4.08], [6.497, 5.411, 1.305], [2.467, 8.661, 2.735], [1.926, 3.803, 4.616], [5.89, 1.066, 0.58], [10.457, 10.455, 6.369], [3.596, 4.546, 10.165], [4.045, 2.821, 2.348], [4.205, 7.988, 0.417], [1.958, 1.478, 7.212], [8.32, 1.195, 8.507]], "Zn": [[7.419, 6.865, 2.861], [3.298, 6.215, 0.564], [8.035, 5.031, 0.13], [4.94, 7.613, 6.515], [6.34, 1.993, 5.041], [1.983, 7.19, 3.867], [8.5, 1.889, 2.602], [0.67, 1.473, 2.214], [0.857, 10.25, 4.725], [5.929, 4.717, 5.977], [1.357, 8.165, 9.685], [9.806, 8.599, 7.085], [7.957, 6.54, 5.52], [9.983, 8.001, 3.917], [6.987, 10.359, 1.089], [3.218, 2.234, 4.08], [0.476, 2.479, 4.947], [5.177, 4.377, 9.123], [2.16, 7.985, 6.705], [0.47, 2.494, 8.012], [4.21, 9.045, 2.033], [10.726, 5.888, 6.262], [5.993, 7.112, 0.464], [3.964, 10.241, 5.089], [9.587, 0.728, 10.013], [8.798, 3.595, 5.336], [8.956, 0.873, 6.643], [5.388, 1.377, 2.397], [7.375, 2.857, 8.247], [3.19, 3.005, 0.552], [9.947, 4.933, 3.058], [1.829, 4.924, 9.113], [7.25, 10.223, 8.769], [0.208, 6.369, 1.017], [2.194, 4.471, 2.731]]}}, "run_times": ["r²SCAN response to a field in our DFT code, 4 runs (100 to 102 atoms): 30 to 34 s each on one H100."]}